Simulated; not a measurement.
{"material": "amorphous Si₅₆Mg₃₈Al₆ oxide", "nominal_atomic_percent": {"Al": 2.32, "Mg": 14.67, "O": 61.39, "Si": 21.62}, "how_its_cells_were_made": "The learned potential PET-MAD-S 1.6 cooled 6 melts of about 101 atoms (starting temperature 3700 to 4100 K) at 82 to 91 K/ps, with its pressure corrected to DFT's, to 45% of their starting temperature, and then to 300 K in a few ps. VASP, in r²SCAN+rVV10 without spin, then relaxed each glass's atoms and volume at 0 K. Springs kept the hot anions from pairing. So fast a quench leaves more disorder than a real glass has, and the composition may really crystallise or unmix.", "cell": "Number 3 of 6. One cell's values scatter about the glass's.", "atoms_in_the_cell": {"Al": 2, "Mg": 15, "O": 62, "Si": 22}, "structure": {"method": "A learned potential's quench, last relaxed in r²SCAN+rVV10 by our DFT code.", "cubic_cell_side_angstrom": 10.64, "positions_angstrom": {"Al": [[8.48, 4.86, 6.81], [6.96, 8.92, 3.15]], "Mg": [[9.55, 3.72, 10.05], [1.94, 3.83, 6.63], [9.61, 6.96, 9.72], [0.15, 6.82, 5.4], [6.42, 5.35, 2.38], [9.26, 6.28, 1.99], [3.75, 8.09, 1.75], [0.11, 9.11, 7.15], [5.44, 3.18, 10.58], [3.23, 9.62, 7.13], [4.84, 6.94, 4.59], [2.36, 2.52, 9.43], [8.4, 2.02, 5.13], [7.61, 1.73, 9.73], [10.53, 1.08, 0.19]], "O": [[6.63, 1.79, 0.78], [9.65, 3.88, 7.79], [3.63, 2.48, 0.35], [4.91, 8.71, 3.37], [2.94, 3.75, 2.62], [10.12, 5.44, 0.36], [10.16, 1.62, 6.27], [10.15, 5.96, 3.67], [10.22, 3.28, 3.25], [7.46, 0.67, 6.09], [4.63, 5.49, 6.39], [1.55, 0.64, 9.95], [4.97, 7.8, 0.31], [2.26, 2.12, 5.44], [1.05, 6.44, 9.42], [3.2, 4.12, 8.12], [5.75, 1.92, 8.94], [1.18, 7.4, 7.01], [4.94, 4.72, 1.26], [7.1, 6.06, 0.11], [7.61, 8.7, 7.03], [9.78, 8.62, 5.53], [9.07, 10.3, 0.28], [2.44, 9.5, 3.5], [3.78, 8.5, 5.62], [5.88, 5.17, 4.26], [7.11, 8.0, 4.66], [4.17, 0.36, 4.85], [0.6, 0.61, 4.18], [0.82, 4.77, 5.41], [3.72, 6.4, 2.92], [9.37, 2.46, 0.96], [6.86, 4.12, 6.63], [2.38, 1.22, 2.32], [4.76, 2.98, 5.47], [5.51, 5.13, 8.93], [8.17, 4.58, 2.18], [5.52, 10.16, 7.55], [2.33, 5.64, 0.89], [9.85, 7.9, 0.96], [8.81, 6.43, 6.08], [7.44, 8.46, 10.14], [0.32, 10.3, 1.84], [6.46, 10.53, 2.71], [8.21, 5.86, 8.46], [9.62, 1.76, 9.1], [6.96, 7.45, 2.05], [8.96, 3.96, 5.26], [3.48, 6.75, 8.33], [4.93, 2.04, 2.68], [1.47, 10.4, 6.55], [3.78, 1.23, 7.27], [2.15, 8.91, 8.78], [8.7, 9.32, 2.87], [1.24, 2.43, 7.79], [7.77, 10.61, 8.68], [3.94, 10.56, 9.44], [9.74, 8.76, 8.82], [7.73, 2.16, 3.16], [1.01, 3.73, 10.14], [7.51, 3.72, 9.82], [2.58, 9.24, 0.78]], "Si": [[1.07, 5.25, 10.61], [3.49, 2.35, 1.95], [4.21, 5.35, 7.99], [8.53, 9.49, 9.59], [3.51, 5.13, 1.95], [2.52, 10.01, 10.07], [1.48, 0.05, 2.93], [8.86, 3.13, 2.32], [7.08, 5.19, 9.38], [8.32, 7.94, 5.75], [0.98, 1.02, 5.69], [10.3, 2.41, 7.78], [3.84, 1.7, 5.69], [7.12, 10.23, 7.17], [10.23, 4.49, 4.37], [6.5, 7.54, 0.47], [9.62, 9.35, 1.6], [4.86, 0.75, 8.42], [5.64, 4.38, 5.63], [1.97, 7.31, 8.39], [6.42, 1.4, 2.31], [3.86, 9.47, 4.33]]}}, "density": {"method": "The volume that VASP's r²SCAN+rVV10 gave after the learned potential's quench.", "known_error": "It was 4% from the measured density (root mean square) in 45 oxide glasses and dense films.", "g_per_cm3": 2.8}, "thermal_conductivity": {"method": "Calculated by the harmonic theory of Allen and Feldman, in r²SCAN+rVV10 without spin, by our plane-wave PAW DFT code. That relaxed the cell's atoms again at its volume, to 0.003 eV/Å, and found its force constants by perturbation theory, at 500 eV and Γ. They were interpolated to 4×4×4 wavevectors, with the long-ranged forces of the Born charges. A mode's diffusivity sums its couplings to the others by the heat flux, and we gave that sum's delta function a Gaussian's standard deviation of 1.4 meV, which is four spacings of the lower half of the modes. The modes have Bose–Einstein statistics, and the structure is frozen at every temperature. Anharmonicity, the long free paths of sound waves, any electrons' heat and a film's interfaces are left out.", "known_error": "It usually reads low, and it failed its check on films. For about 55 bulk oxide glasses at room temperature, it gave a median 0.8 of the measured value, and 0.65 to 1.1 for eight in ten. About a quarter of those were measured as diffusivities, which we multiplied by our own heat capacities. For 19 oxide and nitride films the median was 0.8 too, but that range was 0.5 to 1.6, and it predicted the changes between one laboratory's films no better than assuming none. In–Zn and In–Ga–Zn oxides read 0.45 to 0.75, and no oxide of Hf or Zr could be checked. Other temperatures are nearly unchecked, and the cold values can be much lower still, as Si₃N₄'s was at 100 K.", "at_300_k_w_per_m_k": 1.11, "along_x_y_and_z_at_300_k_w_per_m_k": [1.14, 1.11, 1.09], "by_temperature_w_per_m_k": {"100 K": 0.508, "150 K": 0.744, "200 K": 0.911, "250 K": 1.03, "300 K": 1.11, "400 K": 1.22, "500 K": 1.29, "600 K": 1.33}}, "dielectric_response": {"method": "Perturbation theory in r²SCAN+rVV10 by our DFT code, on a shifted 2×2×2 mesh, with the ions' part from the harmonic modes at Γ. One soft mode can dominate that part in a cell.", "known_error": "These weren't themselves checked against measurements. In 356 oxide cells both constants were a median 2% above those of a method in VASP, whose static constant erred by about 25% against measured oxides. That one was 1.6 to 1.8 times too high for five of nine films with much La or Zr, and only 0.4 to 0.6 of the four highest measured constants, those of Nb₂O₅, SrTa₂O₆, LaLuO₃ and a bismuth borate.", "electronic_dielectric_constant": 2.55, "static_dielectric_constant": 6.88, "mean_born_charges_e": {"Al": 2.9, "Mg": 2.07, "O": -1.71, "Si": 3.13}}, "run_times": ["r²SCAN+rVV10 relaxation, perturbation theory with a field and Allen–Feldman sums in our DFT code (101 atoms): 446 s on 16 vCPUs (AMD EPYC)."]}